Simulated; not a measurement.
{"property": "adsorption energy", "adsorbate": "BuSH", "adsorbate_name": "butanethiol", "adsorbate_formula": "C4H10S", "surface": "TiN(111), with a full layer of NH in the places of the next N", "series": ["Adsorption of H2S and the thiols, RSH, on TiN(111), with a full layer of NH in the places of the next N, changing the group R", "Adsorption of butyl compounds, BuX, on TiN(111), with a full layer of NH in the places of the next N, changing the head group X", "Adsorption of BuSH on TiN(111), changing how the surface is ended"], "definition": "The energy of the slab with one adsorbate, less those of the relaxed clean slab and the free adsorbate, so that a negative one means binding. It has no zero-point, thermal or spin–orbit term.", "method": "Plane-wave PAW DFT, with a dipole correction and Gaussian smearing of 0.2 eV, extrapolated to none. r²SCAN+rVV10 relaxed the slabs at a cutoff of 570 eV with a shifted 2×2 mesh, and their energies are single points with a shifted 3×3 mesh. rev-vdW-DF2 and vdW-DF2 each relaxed the lowest structure and its references again, with no search of its own (so a looser form may be lower in it) and with the slab scaled to its own lattice, at 510 eV (570 for vdW-DF2). The free adsorbate is in a box, at Γ with 0.01 eV of smearing, relaxed from a conformer that the learned potential OrbMol chose. The DFT code's cutoffs are the middle of a smooth edge, and its single points have its search for lower electronic states. The slab's runs have no spin.", "slab": "The slab was cut from the bulk crystal, with 7 atomic layers, of which 4 are Ti. The lowest 3 are held at the bulk's places. A held layer of O covers its back. Its cell has 48 Ti, 48 N, 12 H and 12 O, and one adsorbate on one side, which is 1.08 per nm².", "search": "The learned potential PET-MAD with D3 and another learned potential proposed poses from 240 starts and 48 further moves. DFT took a few steps in 10 trials, and went on to relax 4. The search was for the whole molecule, and didn't look for its reactions, whose products may lie much lower. Starts were put in contact, so a barrier may lie between the gas and a structure here.", "known_errors": "This sort of face wasn't checked against measurements. On others r²SCAN+rVV10 mostly bound small adsorbates too strongly, with mean errors of 23% for atoms, radicals and CO on bare metals, 31% for other molecules there and 41% on bare conducting compounds. Against the RPA on its own structures, on Cu, Ru, Mo and TiN, r²SCAN+rVV10 bound molecules more strongly by 0.42 eV on average (44%, in 38 cases), and atoms and radicals by 0.45 eV (12%, in 17). rev-vdW-DF2 did so by 21% and 13%. In 70 random cases, two searches that were at least as thorough as this one differed by over 0.05 eV in five (by up to 1.2 eV, or about 50%), and in a sixth only one of them found a minimum with the molecule whole. So a lower structure is missed in a few per cent or more. In 25 cases, 1.3 to 2 times the area moved the energy by 0.02 eV on average (1%), and 0.19 at most. On ten metallic faces two more held layers moved CO's and O's energies by 0.06 eV on average (2%), and by 0.13 at most.", "notes": ["The full, ordered layer is an idealised ending."], "adsorption_energy_eV": {"r²SCAN+rVV10": -0.61, "rev-vdW-DF2": -0.53, "vdW-DF2": -0.52}, "agreement": "The 3 functionals agree on the sign. They span 0.09 eV, or 15% of r²SCAN+rVV10's value.", "log10_of_the_desorption_rate_per_s": {"about": "Only an estimate, which takes the binding energy for the barrier. Its prefactor of 1e16 per second is assumed, and could be off by two or three powers of ten. Each 0.1 eV of error in the energy is about another, and r²SCAN+rVV10 mostly binds too strongly, so the true rate is probably higher, and may lie outside the range. A reaction may come first.", "150 °C": {"r²SCAN+rVV10": 9, "range_over_the_functionals": [9, 10]}, "300 °C": {"r²SCAN+rVV10": 11, "range_over_the_functionals": [11, 11]}}, "in_r²SCAN+rVV10": {"geometry": {"about": "A bond here is a distance within 0.4 Å of the sum of two covalent radii, or 0.3 Å with H.", "binding": "No atom of it is within bonding distance of the surface, and it has no ordinary hydrogen bond.", "pair_that_comes_nearest_to_a_bond_ang": {"adsorbate H to surface H": 1.96}, "height_of_its_lowest_S_over_the_outermost_N_ang": 3.3, "largest_move_in_the_slab_but_for_H_ang": {"Ti": 0.03}, "shortest_distance_to_its_periodic_images_ang": 5.04}, "parts_of_the_energy_eV": {"straining_the_slab": 0.03, "straining_the_adsorbate": 0.01, "between_its_periodic_images_without_the_slab": -0.01, "joining_the_two_in_those_shapes": -0.64}, "rVV10's_term_within_the_whole_eV": -0.4, "bader_charges_e": {"net_on_the_adsorbate's_atoms": -0.01}, "dipole_of_the_free_adsorbate_debye": 1.87, "work_function_clean_and_covered_eV": [2.49, 2.78], "other_relaxed_structures": [{"binding": "No atom of it is within bonding distance of the surface. It accepts 1 hydrogen bond.", "energy_from_the_same_zero_eV": -0.57}, {"binding": "No atom of it is within bonding distance of the surface. It accepts 1 hydrogen bond.", "energy_from_the_same_zero_eV": -0.54}], "structure": {"about": "In Å, from the slab's nearest atom, with z along the outward normal.", "cell_ang": [[10.347, 0.0, 0.0], [-5.174, 8.961, 0.0], [0.0, 0.0, 31.0]], "adsorbate": ["C -1.68 -3.89 2.46", "C -2.47 -2.59 2.50", "C -1.59 -1.36 2.34", "C -2.38 -0.06 2.39", "S -1.37 1.45 2.30", "H -1.15 -4.00 1.51", "H -0.93 -3.92 3.26", "H -2.32 -4.76 2.58", "H -3.02 -2.52 3.45", "H -3.23 -2.60 1.71", "H -0.83 -1.35 3.13", "H -1.05 -1.41 1.39", "H -2.92 0.02 3.34", "H -3.13 -0.03 1.59", "H -1.04 1.34 1.00"], "nearest_atoms_of_the_slab": ["H 0.00 0.00 0.00", "H -2.81 1.69 0.00", "H -2.75 -1.44 0.00", "H -0.08 -2.91 0.00", "H -2.75 -4.41 0.01", "H -0.13 3.16 0.01", "N -0.14 0.10 -1.00", "H -0.14 -5.90 0.01", "N -2.74 1.60 -1.01", "H -5.34 -2.90 0.01", "H -5.34 0.10 0.01", "N -0.14 3.09 -1.00", "N -2.73 -1.40 -1.01", "N -0.14 -2.89 -1.01", "N -2.73 -4.38 -1.01", "N -0.14 -5.88 -1.00", "Ti -1.86 0.11 -2.05", "N -5.32 0.10 -1.00", "N -5.31 -2.89 -1.00", "Ti 0.72 1.60 -2.07", "H 2.44 1.59 0.02", "Ti -1.86 3.09 -2.08", "H 2.44 -1.41 0.01", "H -2.72 4.55 0.02", "Ti -1.86 -2.89 -2.07"]}}, "as_the_other_functionals_relaxed_it": {"rev-vdW-DF2": {"lattice_longer_by_percent": 0.1, "distance_from_its_S_to_H_ang": 2.73}, "vdW-DF2": {"lattice_longer_by_percent": 2.5, "distance_from_its_H_to_H_ang": 2.13}}, "orbital_levels_from_the_vacuum_eV": {"about": "An empty level within 1.2 eV of the vacuum is left out.", "r²SCAN+rVV10": {"free_adsorbate": {"highest_filled": -5.72}}}, "runs_below": "They are those on the slab with its adsorbate, and any that ran out of memory. The references' had like inputs, and are left out with their warnings. The first steps were stopped after six on purpose, which the DFT code can call a failure.", "run_times": ["relaxations with a learned potential, and not DFT (135 atoms): 58 s on one shared H100.", "search for poses with the learned potential PET-MAD-S 1.6.0 and D3 (135 atoms): 1,422 s on 16 vCPUs (AMD EPYC).", "r²SCAN+rVV10 first steps from several poses in the DFT code, 3 runs (135 atoms): 857 to 1,856 s each on 8 vCPUs (AMD EPYC, Intel Xeon).", "r²SCAN+rVV10 relaxation, 4 runs (135 atoms): 90 to 167 s each on 8 vCPUs (AMD EPYC, Intel Xeon).", "run in the DFT code that needed more memory, 2 runs: 398 to 540 s each on 8 vCPUs (AMD EPYC).", "r²SCAN+rVV10 single point (135 atoms): 707 s on 16 vCPUs (Intel Xeon).", "r²SCAN+rVV10 single point, 3 runs (135 atoms): 557 to 1,355 s each on 8 vCPUs (AMD EPYC, Intel Xeon).", "rev-vdW-DF2 relaxation (135 atoms): 196 s on 8 vCPUs (AMD EPYC).", "rev-vdW-DF2 single point (135 atoms): 249 s on 8 vCPUs (Intel Xeon).", "vdW-DF2 relaxation (135 atoms): 888 s on 8 vCPUs (Intel Xeon).", "vdW-DF2 single point (135 atoms): 84 s on 16 vCPUs (AMD EPYC)."]}